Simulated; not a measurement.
{"material": "amorphous SiO₂/largely crystalline HfO₂ with an oxide layer of 50% In and 50% Li, at 3.6×10¹⁴ cations/cm²", "family": "thinner and thicker dipole layers between amorphous silica and largely crystalline hafnia", "design": {"dopant": "Li", "codopant": "In", "share": 50, "cations": 4}, "added_cations_1e14_per_cm2": {"In": 1.81, "Li": 1.81}, "method": "Learned potentials made this structure. NEP89 quenched the two films, and PET-MAD relaxed them, and then, with every mass set to 25 u, melted the middle of the stack at 5000 K, held it at 3200 K for 4.5 ps, cooled it to 1400 K in 9 ps and then to 100 K, and relaxed it. r²SCAN at 500 eV (PAW, Γ point, dipole correction) then relaxed it for up to 12 steps, towards 0.12 eV/Å. Atoms tagged 0 stayed where the potentials put them, and those tagged 2 moved as one body. The undoped stacks' and crystalline oxides' values were calculated beforehand in the DFT code, with the same PAW files. A threshold shift is the vacuum step of a blank, which is the same stack with a layer of HfO₂, less this stack's. The blank's layer has as many cations as this one. What HSE06 adds to the blank is taken from a blank with eight. No cell was tested for whether bonds still join the silica to the hafnia.", "check_against_measurements": "At this dose the method failed its check. With La, Al and Y, mean shifts from the blank were 0.165 V off, where predicting no shift gives 0.166, though the three came out in the measured order. From the stack with no layer, which wasn't the check's zero, they were 0.05 V off. The measured values were interpolated or scaled from other doses, and the other elements and quantities are unchecked at this one. No measured shift was compared for In. No measured shift was compared for Li.", "limits": "There is no silicon channel, gate metal or fixed charge, and the layer was put at the interface by hand. The potentials have no explicit long-range electrostatics. PET-MAD's energies favour large dipoles more than r²SCAN's do, so it probably exaggerates differences between layers. The slab's free faces can set its gap. The melt's height is fixed by an assumed volume for each oxide, which the added thickness mostly repeats.", "note": "This is one small glass. Its step scatters from glass to glass by 0.6 to 1.2 V, depending on the layer, so only the mean of many is a prediction. A state's shares are as the DFT code divides it among the atoms, and another division would give other shares.", "zero_of_the_shifts": "The blank only adds HfO₂ to HfO₂, which should shift nothing, yet its vacuum step lies 0.21 ± 0.05 V from that of the stack with no layer, for an unknown cause. So the zero of these shifts is unsure by about that much, and those from the blank were mostly more negative than the measured ones.", "threshold_shift_of_all_cells_V": {"mean": -0.477, "standard_error": 0.083, "cells": 128, "mean_from_the_stack_with_no_layer": -0.264}, "r2SCAN": {"vacuum_step_hafnia_less_silica_eV": -1.51, "slab_gap_eV": 4.181, "highest_filled_state_shares": {"O": 0.93, "Si": 0.0, "Hf": 0.04, "In": 0.01, "Li": 0.01}, "lowest_empty_state_shares": {"O": 0.54, "Si": 0.03, "Hf": 0.17, "In": 0.22, "Li": 0.04}, "threshold_shift_V": 0.593, "largest_force_left_eV_per_angstrom": 0.082, "dopants": {"In": {"effective_coordination_number": 4.11, "oxygen_bond_angstrom": 2.075, "share_of_its_oxygens_on_Si": 0.44, "share_of_its_oxygens_on_Hf": 0.78}, "Li": {"effective_coordination_number": 2.87, "oxygen_bond_angstrom": 1.936, "share_of_its_oxygens_on_Si": 0.17, "share_of_its_oxygens_on_Hf": 0.83}}, "Si_O_Si_bridges": 46, "oxygens_on_one_Si": 5, "O_O_bonds": 0}, "structure_from_the_learned_potentials": {"cell_angstrom": [10.5, 10.5, 27.0], "elements": "O Si O O O O O O Si Si O O O Si O O O Si O O Si O O O Si Si O Si Si Si Si O O O O O O Si Si O Si O Si O O O O O Si Si O O O Si O O O Si O O Si O Si O O Si Si O O O O O Hf O O O Hf O O O O O O O O O Hf O Hf O O O O O O O Hf O O O O O Hf O Hf O O O Hf O Hf Hf Hf O O O Hf O Hf Hf O O O Hf Hf O Hf O Hf O O Hf O O O Hf O Hf Hf Hf O Hf O O O In O In O O Li Li", "tags": "11000011000111110101000110110001100010001001010111000100100101010110100021211122221122221212212211122111121222221212111121122122212211111212211111111111", "positions_angstrom": [[0.233, 4.686, 11.336], [0.836, 1.117, 9.162], [7.84, 9.416, 5.508], [8.157, 5.403, 7.298], [1.144, 0.239, 5.755], [3.814, 4.537, 5.496], [6.128, 8.67, 10.095], [6.569, 0.845, 9.615], [5.002, 1.686, 6.031], [2.759, 5.348, 6.458], [5.724, 2.92, 5.285], [4.035, 0.811, 16.668], [4.159, 10.237, 9.601], [3.041, 10.105, 10.8], [6.348, 5.141, 14.13], [6.397, 6.842, 12.007], [7.448, 3.324, 8.806], [9.263, 5.296, 11.189], [1.737, 1.59, 7.877], [3.349, 0.43, 12.21], [8.158, 5.497, 5.67], [0.932, 2.723, 5.557], [3.029, 6.828, 5.877], [9.054, 5.193, 9.598], [9.391, 8.379, 11.548], [9.995, 9.21, 8.561], [9.852, 8.621, 10.029], [1.264, 3.438, 11.306], [6.322, 9.556, 6.074], [4.019, 7.942, 6.492], [8.679, 4.283, 8.348], [4.935, 5.512, 9.908], [9.324, 6.793, 11.749], [1.177, 5.092, 6.357], [6.14, 9.698, 7.692], [0.122, 8.522, 5.512], [4.684, 7.711, 16.181], [4.744, 5.787, 8.354], [5.435, 4.437, 5.739], [9.903, 0.354, 8.61], [6.576, 5.342, 12.566], [5.652, 0.36, 5.414], [0.051, 3.935, 6.135], [1.236, 2.992, 12.844], [9.838, 3.474, 7.53], [5.056, 2.925, 9.931], [8.956, 8.503, 7.548], [1.652, 0.046, 10.086], [3.601, 9.494, 13.1], [6.186, 2.288, 8.955], [4.578, 7.365, 7.929], [5.369, 8.294, 5.661], [9.338, 4.465, 5.181], [6.41, 8.419, 11.669], [8.583, 6.984, 5.27], [2.973, 9.179, 6.402], [0.671, 2.396, 10.174], [1.333, 9.26, 6.359], [5.412, 1.902, 7.576], [2.808, 3.941, 10.913], [9.041, 8.372, 5.926], [5.391, 9.234, 12.639], [1.845, 1.586, 6.258], [7.921, 9.023, 11.812], [5.596, 4.886, 7.302], [4.392, 4.17, 10.686], [5.73, 9.979, 9.234], [3.397, 1.702, 5.848], [10.34, 9.023, 12.675], [3.217, 5.222, 8.041], [0.969, 8.95, 7.916], [6.674, 5.241, 5.041], [6.751, 7.74, 21.533], [3.063, 8.683, 11.649], [0.207, 6.002, 21.906], [4.33, 5.972, 18.261], [1.334, 4.164, 14.485], [9.572, 2.525, 18.317], [2.649, 9.498, 21.954], [5.454, 9.489, 21.903], [2.967, 4.242, 20.13], [0.248, 4.253, 19.943], [4.357, 9.362, 18.233], [6.864, 0.717, 16.163], [2.65, 5.992, 21.948], [8.223, 0.743, 20.142], [6.749, 0.741, 21.53], [7.895, 9.494, 21.959], [0.26, 4.085, 17.678], [0.254, 0.744, 19.946], [1.571, 9.843, 17.245], [0.199, 2.505, 21.897], [2.973, 0.743, 20.138], [9.902, 8.237, 15.938], [5.504, 7.734, 19.945], [8.226, 7.747, 20.149], [3.331, 9.352, 16.291], [5.778, 2.223, 13.839], [4.267, 10.071, 14.556], [5.497, 4.239, 19.937], [2.643, 2.497, 21.948], [3.221, 5.334, 14.446], [5.735, 0.8, 17.797], [7.875, 9.654, 14.393], [3.203, 2.664, 16.807], [0.256, 7.759, 19.954], [1.557, 2.291, 17.813], [8.22, 4.249, 20.137], [4.088, 5.992, 20.42], [7.89, 2.494, 21.948], [9.338, 5.997, 20.433], [1.5, 4.246, 21.526], [3.467, 6.023, 16.307], [5.503, 0.736, 19.942], [2.083, 7.437, 16.684], [5.452, 5.985, 21.898], [5.787, 7.661, 17.9], [10.381, 3.652, 15.799], [0.361, 7.87, 17.674], [4.769, 3.797, 14.197], [5.448, 2.492, 21.895], [6.946, 9.282, 17.726], [2.457, 8.8, 14.236], [1.505, 7.747, 21.536], [1.5, 0.746, 21.531], [4.785, 4.168, 16.281], [4.089, 9.493, 20.425], [7.895, 5.99, 21.958], [9.333, 2.498, 20.423], [6.929, 6.02, 17.747], [0.205, 9.505, 21.917], [4.084, 2.493, 20.419], [4.451, 2.6, 18.386], [7.931, 4.674, 11.931], [6.891, 2.576, 17.857], [8.372, 9.692, 16.29], [10.128, 6.016, 18.095], [6.745, 4.242, 21.525], [0.248, 0.756, 17.835], [9.342, 9.498, 20.437], [2.974, 7.745, 20.142], [5.972, 4.292, 17.953], [3.007, 2.796, 14.844], [2.112, 4.577, 16.846], [9.632, 9.469, 18.294], [6.157, 0.288, 14.176], [9.591, 0.734, 16.233], [0.639, 7.824, 14.175], [5.162, 4.441, 12.12], [0.529, 5.86, 14.08], [8.334, 2.2, 16.649], [9.248, 10.324, 13.409]]}, "structure_after_r2SCAN": {"cell_angstrom": [10.5, 10.5, 27.0], "elements": "O Si O O O O O O Si Si O O O Si O O O Si O O Si O O O Si Si O Si Si Si Si O O O O O O Si Si O Si O Si O O O O O Si Si O O O Si O O O Si O O Si O Si O O Si Si O O O O O Hf O O O Hf O O O O O O O O O Hf O Hf O O O O O O O Hf O O O O O Hf O Hf O O O Hf O Hf Hf Hf O O O Hf O Hf Hf O O O Hf Hf O Hf O Hf O O Hf O O O Hf O Hf Hf Hf O Hf O O O In O In O O Li Li", "tags": "11000011000111110101000110110001100010001001010111000100100101010110100021211122221122221212212211122111121222221212111121122122212211111212211111111111", "positions_angstrom": [[0.371, 4.581, 11.337], [0.895, 1.063, 9.178], [7.84, 9.416, 5.508], [8.157, 5.403, 7.298], [1.144, 0.239, 5.755], [3.814, 4.537, 5.496], [6.297, 8.664, 10.057], [6.649, 0.836, 9.595], [5.002, 1.686, 6.031], [2.759, 5.348, 6.458], [5.724, 2.92, 5.285], [4.642, 0.708, 16.656], [4.247, 10.202, 9.602], [3.144, 10.047, 10.807], [6.648, 5.105, 14.047], [6.603, 6.747, 11.862], [7.448, 3.324, 8.806], [9.432, 5.223, 11.153], [1.737, 1.59, 7.877], [3.539, 0.365, 12.2], [8.158, 5.497, 5.67], [0.932, 2.723, 5.557], [3.029, 6.828, 5.877], [9.179, 5.173, 9.568], [9.581, 8.287, 11.546], [9.995, 9.21, 8.561], [9.938, 8.564, 10.008], [1.42, 3.363, 11.33], [6.322, 9.556, 6.074], [4.019, 7.942, 6.492], [8.679, 4.283, 8.348], [4.981, 5.499, 9.899], [9.525, 6.704, 11.757], [1.177, 5.092, 6.357], [6.14, 9.698, 7.692], [0.122, 8.522, 5.512], [5.254, 7.615, 16.13], [4.744, 5.787, 8.354], [5.435, 4.437, 5.739], [9.903, 0.354, 8.61], [6.788, 5.279, 12.478], [5.652, 0.36, 5.414], [0.051, 3.935, 6.135], [1.474, 2.909, 12.866], [9.838, 3.474, 7.53], [5.095, 2.884, 9.921], [8.956, 8.503, 7.548], [1.744, -0.017, 10.082], [3.907, 9.435, 13.063], [6.214, 2.263, 8.94], [4.578, 7.365, 7.929], [5.369, 8.294, 5.661], [9.338, 4.465, 5.181], [6.613, 8.336, 11.602], [8.583, 6.984, 5.27], [2.973, 9.179, 6.402], [0.792, 2.318, 10.224], [1.333, 9.26, 6.359], [5.412, 1.902, 7.576], [2.932, 3.926, 10.937], [9.041, 8.372, 5.926], [5.612, 9.104, 12.614], [1.845, 1.586, 6.258], [8.112, 8.929, 11.814], [5.596, 4.886, 7.302], [4.504, 4.148, 10.688], [5.81, 9.967, 9.239], [3.397, 1.702, 5.848], [10.614, 8.922, 12.606], [3.217, 5.222, 8.041], [0.969, 8.95, 7.916], [6.674, 5.241, 5.041], [7.455, 7.633, 21.502], [3.249, 8.625, 11.63], [0.912, 5.894, 21.876], [4.972, 5.858, 18.219], [1.778, 4.076, 14.483], [10.206, 2.41, 18.3], [3.353, 9.39, 21.923], [6.158, 9.382, 21.872], [3.672, 4.135, 20.099], [0.952, 4.146, 19.912], [4.991, 9.259, 18.203], [7.413, 0.622, 16.107], [3.354, 5.885, 21.917], [8.928, 0.636, 20.112], [7.454, 0.633, 21.499], [8.6, 9.387, 21.929], [0.879, 3.998, 17.692], [0.959, 0.637, 19.916], [2.154, 9.741, 17.2], [0.904, 2.398, 21.866], [3.678, 0.635, 20.108], [10.458, 8.131, 15.889], [6.209, 7.627, 19.914], [8.93, 7.64, 20.118], [3.89, 9.242, 16.268], [6.236, 2.103, 13.758], [4.626, 10.068, 14.506], [6.201, 4.132, 19.906], [3.348, 2.389, 21.918], [3.668, 5.214, 14.443], [6.344, 0.718, 17.762], [8.349, 9.577, 14.338], [3.79, 2.545, 16.786], [0.96, 7.651, 19.923], [2.159, 2.173, 17.777], [8.924, 4.141, 20.106], [4.792, 5.884, 20.389], [8.595, 2.387, 21.918], [10.042, 5.89, 20.402], [2.204, 4.139, 21.496], [4.045, 5.911, 16.275], [6.207, 0.629, 19.911], [2.683, 7.322, 16.712], [6.157, 5.878, 21.868], [6.394, 7.555, 17.844], [10.869, 3.607, 15.841], [0.942, 7.771, 17.626], [5.187, 3.649, 14.146], [6.153, 2.385, 21.865], [7.572, 9.16, 17.658], [2.878, 8.681, 14.222], [2.21, 7.64, 21.506], [2.205, 0.639, 21.5], [5.339, 4.033, 16.218], [4.794, 9.386, 20.394], [8.6, 5.883, 21.927], [10.038, 2.39, 20.392], [7.529, 5.916, 17.632], [0.91, 9.398, 21.887], [4.788, 2.386, 20.388], [5.087, 2.503, 18.345], [8.113, 4.565, 11.858], [7.523, 2.502, 17.78], [8.945, 9.598, 16.209], [10.725, 5.924, 18.11], [7.45, 4.134, 21.494], [0.836, 0.65, 17.797], [10.046, 9.39, 20.406], [3.679, 7.638, 20.111], [6.574, 4.193, 17.884], [3.456, 2.681, 14.828], [2.698, 4.481, 16.876], [10.25, 9.372, 18.265], [6.582, 0.172, 14.184], [10.173, 0.633, 16.189], [1.058, 7.729, 14.043], [5.376, 4.367, 12.075], [1.002, 5.758, 14.005], [9.01, 2.178, 16.592], [9.668, 10.34, 13.321]]}, "run_times": ["melt and quench of 2 cells with the learned potential PET-MAD, 64 runs (152 atoms): 3,425 to 6,943 s each on 4 vCPUs (AMD EPYC, Intel Xeon).", "r²SCAN relaxation, 128 runs (152 atoms): 103 to 882 s each on 16 vCPUs (AMD EPYC, Intel Xeon).", "HSE06 single point, 4 runs (152 atoms): 341 to 690 s each on 16 vCPUs (AMD EPYC, Intel Xeon)."]}